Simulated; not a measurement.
{"formula": "Rb3PtH5", "space_group": "P4/mbm", "property": "elastic stiffness", "method": {"name": "r²SCAN, from the stresses under strains of about 1% with the atoms relaxed, at 0 K", "program": "dft", "known_error": "In our tests of r²SCAN on semiconductors and insulators without moments, the bulk modulus was typically 6% from the measured one (167 crystals), and the shear modulus 4%, mostly too high (57)."}, "notes": ["The constants are the independent ones, in Voigt's notation, with x along a and y in the plane of a and b.", "The first three moduli are a polycrystal's, as Hill's means of Reuss's and Voigt's bounds, and they give the sound speeds and the Debye temperature. The hydrostatic bulk modulus is a single crystal's, in the limit of zero pressure. The minimum conductivity is Cahill's estimate of what vibrations alone would carry in the same solid fully disordered, at high temperature, and isn't the crystal's.", "An elastically stable crystal can still have unstable vibrations.", "The values leave out spin–orbit coupling.", "The remaining notes are on the crystal's structure and ground state.", "The gap in r²SCAN is typically 20 to 30% too narrow, by our tests."], "structure": {"cell": {"a": 7.733, "c": 5.961}, "sites": [["Rb", "2a", 0, 0, 0], ["Rb", "4h", 0.184, 0.684, 0.5], ["Pt", "2d", 0, 0.5, 0], ["H", "2b", 0, 0, 0.5], ["H", "8k", 0.3921, 0.8921, 0.1928]], "relaxed_in": "r²SCAN", "starting_structure": "a calculated one from the Materials Project"}, "values": {"bulk_modulus_GPa": 16.8, "shear_modulus_GPa": 8.4, "young_modulus_GPa": 21.7, "poisson_ratio": 0.29, "elastically_stable": true, "elastic_constants_GPa": {"C11": 25.1, "C12": 11.1, "C13": 11.3, "C33": 36.0, "C44": 6.6, "C66": 13.2}, "density_g_per_cm3": 4.25, "hydrostatic_bulk_modulus_GPa": 16.6, "bulk_modulus_bounds_GPa": [16.6, 17.1], "shear_modulus_bounds_GPa": [8.1, 8.8], "universal_anisotropy_index": 0.45, "bulk_over_shear_modulus": 2.0, "young_moduli_along_x_y_z_GPa": [18.9, 18.9, 28.9], "linear_compressibilities_along_x_y_z_per_TPa": [23.6, 23.6, 13.0], "longitudinal_sound_speed_km_per_s": 2.57, "transverse_sound_speed_km_per_s": 1.41, "mean_sound_speed_km_per_s": 1.57, "debye_temperature_K": 173, "minimum_lattice_thermal_conductivity_W_per_m_K": 0.41}, "ground_state": {"method": "r²SCAN", "program": "dft", "energy_above_hull_meV_per_atom": 4, "magnetic_order": "none"}, "run_times": {"this_property": ["r²SCAN relaxation in a fixed cell for the elastic constants, 5 runs (18 atoms, 48 k-points): from 8 s (3 steps) to 15 s (5 steps) on 16 vCPUs (AMD EPYC), summing to 57 s."]}}